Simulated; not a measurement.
{"formula": "Na4In3GaO8", "space_group": "R-3m", "property": "relaxed structure and formation energy", "method": {"name": "r²SCAN", "program": "dft", "known_error": "On oxides and halides in our tests, it missed measured formation enthalpies by 0.07 eV per atom and volumes by 1% on average. Its competing phases and elements may have used any of our builds. Put on one zero, their energies agreed within 0.13 meV per atom in nine of ten, but about one magnetic run in fifty ended in another state."}, "notes": ["A learned potential took the relaxation's first steps, and DFT finished it. No distortion of lower symmetry was looked for, except any that an order of spins or orbitals brings, so the crystal may be unstable against one.", "The hull is built from a list of measured and predicted phases of these elements, in the same method. Most of those were relaxed by a learned potential and then loosely by DFT, which in a few left the potential's cell as it was.", "A label such as Na1 counts that element's sites, in the structure's order.", "The formation energy is relative to bcc Na, tetragonal In, α-Ga and O₂ molecules.", "Our list of phases has no other structure of this formula, so none was compared.", "The gap in r²SCAN is typically 20 to 30% too narrow, by our tests."], "caution": "Some of these results are doubtful; see the notes after them.", "structure": {"cell": {"a": 6.359, "c": 16.231}, "sites": [["Na", "3a", 0, 0, 0], ["Na", "9e", 0.5, 0, 0], ["In", "9d", 0.5, 0, 0.5], ["Ga", "3b", 0, 0, 0.5], ["O", "6c", 0, 0, 0.2388], ["O", "18h", 0.1579, 0.8421, 0.5692]], "relaxed_in": "r²SCAN", "before_relaxation": {"source": "a calculated one from the Alexandria database", "space_group": "R-3m", "cell": {"a": 6.447, "c": 16.538}, "sites": [["Na", "3a", 0, 0, 0], ["Na", "9e", 0.5, 0, 0], ["In", "9d", 0.5, 0, 0.5], ["Ga", "3b", 0, 0, 0.5], ["O", "6c", 0, 0, 0.2387], ["O", "18h", 0.1581, 0.8419, 0.5692]]}}, "values": {"formation_energy_eV_per_atom": -1.897, "energy_above_hull_meV_per_atom": 28, "cohesive_energy_eV_per_atom": 4.21, "band_gap_eV": 2.82, "density_g_per_cm3": 5.56, "volume_Å3_per_atom": 11.84, "magnetic_order": "none", "dimensions_of_bonding": 3, "is_polar": false, "nearest_neighbours_Å": {"Ga–O": 2.07, "In–O": 2.18, "Na–O": 2.39}, "neighbours": {"Na1": "6 O at 2.50 Å [NaO₆ octahedron, angles 84 to 96°]", "Na2": "6 O at 2.39 Å [NaO₆ octahedron, angles 78 to 102°]", "In": "6 O (2 at 2.18 and 4 at 2.20 Å) [InO₆ octahedron, angles 81 to 99°]", "Ga": "6 O at 2.07 Å [GaO₆ octahedron, angles 87 to 93°]", "O1": "3 In at 2.18 Å and 3 Na at 2.39 Å", "O2": "1 Ga at 2.07 Å, 2 In at 2.20 Å and 3 Na (2 at 2.39 and 1 at 2.50 Å)"}, "shortest_distances_of_other_pairs_Å": {"Na–Na": 3.18, "In–In": 3.18, "In–Ga": 3.18, "Na–In": 3.27, "Na–Ga": 3.27}, "lowest_mixture_of_other_formulas": [{"formula": "NaInO2", "space_group": "R-3m", "share_of_atoms": 0.75, "formation_energy_eV_per_atom": -1.88, "structure_is_from": "the Materials Project"}, {"formula": "NaGaO2", "space_group": "Pna2_1", "share_of_atoms": 0.25, "formation_energy_eV_per_atom": -2.06, "structure_is_from": "the Materials Project"}], "energy_above_that_mixture_meV_per_atom": 28}, "notes_on_the_results": {"notes": ["Through its 6 O, Na1 shares edges with 6 Na and 6 In, and corners with 6 Ga. Through its 6 O, Na2 shares edges with 6 Na, 4 In and 2 Ga, and corners with 6 In. Through its 6 O, In shares edges with 6 Na, 4 In and 2 Ga, and corners with 6 Na. Through its 6 O, Ga shares edges with 6 Na and 6 In, and corners with 6 Na.", "No moments survive from a start with parallel spins.", "Whether the band gap is direct is left open, since the calculated cell is nearly 4 copies of a smaller one, whose bands it folds together."]}, "run_times": {"relaxation_and_ground_state": ["The learned potential PET-MAD, first guess at the structure, which DFT may not use (16 atoms): 10 s on 4 vCPUs (AMD EPYC).", "r²SCAN single point, 2 runs (16 atoms): 8 s (6×6×6 k-mesh) and 14 s (4×4×4 k-mesh, spin-polarised) on 4 vCPUs.", "r²SCAN relaxation (16 atoms, 4×4×4 k-mesh, 5 steps): 22 s on 4 vCPUs (Intel Xeon).", "r²SCAN single point with band energies, 2 runs (16 atoms, 4×4×4 k-mesh): 5 s (bands at 3 k-points) and 23 s (bands at 60 k-points) on 4 vCPUs.", "Together these used 5.5 vCPU-minutes."]}}